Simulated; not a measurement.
{"formula": "CeCdAsN", "space_group": "P4/nmm", "property": "band gap", "method": {"name": "HSE06, without phonons or spin–orbit coupling, but for the values that name the coupling", "program": "dft", "known_error": "In our three tests on gaps that end in an empty f level, HSE06 without spin–orbit coupling lay 0 to 1.1 eV above the measured optical gap."}, "notes": ["The change that spin–orbit coupling makes to the gap is from HSE06 made self-consistent with it.", "Coordinates of k are in the reciprocal axes of the conventional cell."], "values": {"band_gap_eV": 0.82, "gap_type": "direct", "valence_top_at": "Γ", "conduction_bottom_at": "Γ", "least_direct_gap_eV": 0.82, "band_gap_with_spin_orbit_eV": 0.64, "least_direct_gap_with_spin_orbit_eV": 0.64}, "structure": {"origin_choice": 2, "cell": {"a": 4.122, "c": 9.219}, "sites": [["Ce", "2c", 0.25, 0.25, 0.3853], ["Cd", "2a", 0.75, 0.25, 0], ["As", "2c", 0.25, 0.25, 0.8017], ["N", "2b", 0.75, 0.25, 0.5]], "relaxed_in": "r²SCAN", "starting_structure": "a calculated one, made by putting other elements into a structure from the Materials Project or the Crystallography Open Database and relaxing it with the learned potential PET-OMat"}, "ground_state": {"method": "r²SCAN", "program": "dft", "energy_above_hull_meV_per_atom": 0, "band_gap_eV": 0.3, "magnetic_order": "none"}, "notes_on_the_results": {"notes": ["The conduction bands are as low at a point near k = (0.44, 0, 0.5), to within 0.01 eV."]}, "run_times": {"this_property": ["HSE06 single point with band energies (8 atoms, 147 k-points, bands at 7 k-points): 1.9 min on 16 vCPUs (AMD EPYC).", "HSE06 single point (8 atoms, 147 k-points): 19 s on 16 vCPUs (AMD EPYC).", "r²SCAN+SOC single point with band energies (8 atoms, 72 k-points, with a search for the band edges over many further k-points): 10 s on 16 vCPUs (AMD EPYC).", "HSE06+SOC single point with band energies, 2 runs (8 atoms, 147 k-points): 5.1 min (bands at 2 k-points) and 7.7 min (bands at 5 k-points) on 32 vCPUs (Intel Xeon).", "Together these used 7.5 vCPU-hours."]}}